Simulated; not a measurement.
{"film": "Co", "face": "Co(0001)", "precursor": "Co(iPr-amd)2", "co_reactants": ["CH3CH(CH3)OH"], "abbreviations": {"HiPr-amd": "N,N'-diisopropylacetamidine, C8H18N2", "iPr-amd": "N,N'-diisopropylacetamidinate, C8H17N2"}, "about": "A calculated cycle of thermal atomic layer deposition (ALD), in growth on one face of the film itself, so it says nothing of nucleation on another material. Its values are calculated, and use a measurement only where they say so. The precursor and the process may never have been tried, and volatility wasn't calculated. * marks an adsorbed species, (g) a gas and (s) a solid. Formulas show which atoms are joined, and no multiple bonds.", "caveat": "In rev-vdW-DF2's tests of this slab with Cl, CO and an adatom, a finer k-mesh than the energies' moved an energy of adsorption by up to 0.02 eV (1.2%), a wider cell (where the site was the same) by 0.01 eV (0.7%), and more held layers by 0.02 eV (0.9%), where the percentages are of those energies' mean size. r²SCAN+rVV10 makes the clean slab a stronger magnet than rev-vdW-DF2 does (1.80 μB an atom against 1.67), and can stand apart on it: counted from CH₄ and H₂, it puts a C atom 0.67 eV higher, against at most 0.13 on the pure metals without spin.", "series": ["Thermal ALD on Co(0001) with CH3CH(CH3)OH, in which the metal's precursor changes", "Thermal ALD on Co(0001) from Co(iPr-amd)2, in which the co-reactant changes", "Thermal ALD from Co(iPr-amd)2 and CH3CH(CH3)OH, in which the film or its face changes"], "conditions": "Co(iPr-amd)2 at 10 Pa for 2 s, then CH3CH(CH3)OH at 100 Pa for 10 s, each followed by 5 s in vacuum.", "method": {"slab": "The slab was cut from the crystal at rev-vdW-DF2's lattice (a = 2.478, c = 4.003 Å), and is 6.0 Å thick, with its lowest 50% of atoms held. It's a magnet in rev-vdW-DF2, with up to 1.7 μB on an atom, and the learned potentials that proposed its structures take no spin.", "dft": "Plane-wave PAW DFT in our DFT code. Each adsorbed fragment and each step was calculated alone on a slab about 11 to 14 Å wide. Learned potentials proposed poses and paths, and rev-vdW-DF2 gave the structures and the adsorbates' harmonic vibrations. r²SCAN+rVV10, optB88-vdW and RPBE are single points on those. optB88-vdW is close kin to rev-vdW-DF2, so their agreement shows little. RPBE has no dispersion, and can leave a molecule unbound on those structures, which acts as a false barrier to its landing, so its kinetics means little for bulky precursors.", "network": "The steps were listed by rule: the loss of each ligand, the scissions of small fragments, chosen transfers of H and of ligands, and the ways to volatile products. A step outside that list may be faster. A metal complex or silane that any of our cycles doses is taken only in the pose in which it lands, even where a step makes it on the face. Some have a form that is lower by 0.2 to about 2 eV, so such a step can be far too slow. A larger ligand breaks down only by the one or two routes that a rough search with the learned potential PET-MAD found easiest, and takes H in one order. That choice matters: for one Ru precursor, adding other cycles' carbon fragments cut the growth 7 to 600 times, and the precursor's own deposition thousands of times.", "rates": "Harmonic transition-state theory, on the adsorbates' own modes less a saddle's lowest, with those under 50 cm⁻¹ raised to that, and ideal gases with their full entropy. There's no tunnelling, and equivalent paths count once. Diffusion and a molecule's landing in its adsorbed state are assumed to have no barrier. An atom joins or leaves a solid, with no barrier, as a bare adatom. On a flat face a lone one usually lies well above the solid, so the last ligand may leave more easily at a real step or island. A metal atom can also do so with one of the face's O, as at a kink, and in a further run with one halogen. Either can give etching, which may or may not be real. Where DFT's layers of a compound film's own elements, or of Al or Zn, gather into islands, atoms also pass straight between those and the solids, which can speed etching as well as growth, though a step's values are a lone adatom's. Other atoms first have to leave theirs.", "simulation": "Our own mean-field rate equations, with 15 sites a nm² and nothing fitted to measurements, ran from the clean face for up to 100 cycles. Residues can go on building up for thousands, so even a growth that isn't marked as still changing may later fall, or stop. By-products never return, one with a metal, Si or B but no C or H leaves no faster than its vapour pressure in that functional allows (where it isn't also a reactant, and the calculated solids and 100 Pa of O2 can make it up; RPBE's is often many powers of ten above the others', and can give false etching), and the face keeps its structure. In a cycle, residues stay on top and block the face, and a solid that their chemical potentials favour is only noted. The precursor was also run by itself, on the steps that all its cycles on this face share, and once more with its metal's carbides, nitrides, oxides and phosphides free to grow and one atomic layer of the film within reach. Any carbon of its own can also become graphite, with no barrier, in a third such run, and in no other. In those three its own O, and its N except on a nitride, are crowded as its other fragments are. No other solid has a surface of its own, so the model can miss the growth of an oxide that ends a real window. The cycles ended sooner only where they repeated exactly, or were very slow to integrate. Any others are marked as still changing if their deposit varied by over 5% plus 0.005 atoms a nm² in the last 30, unless they swing. A swing's mean can depend on the time steps. Bare foreign adatoms that are under 1e-20 a site name no solid, unless the face also holds islands of them, or bare carbon chains.", "crowding": "A fragment's binding weakens as in DFT's layers of it, or of one with the same two or more atoms other than H, and steeply beyond the densest, which a small cell can make too sharp for a large ligand. Any other, and NH3, is raised by the layer's spreading pressure times its van der Waals footprint, and if it's volatile by at most its binding. Any attraction in DFT's layers is left out, unless single atoms gather into islands. A gas with a calculated vapour pressure counts as volatile above 1e-4 Pa, a sharp switch that can itself start or stop the growth. Only this cycle's own layers lend their curves, so another cycle on this face may crowd the same fragment differently. A molecule that may lie on top of the layer takes almost no room, so one that evaporates slowly can pile up past a layer. A metal complex's saddle is raised as its reactants are, and any other by the mean of its two sides. There are no hydrogen bonds between unlike species, so NH3 and H2O are hindered too much. In 5678 of our rev-vdW-DF2 calculations of a fragment or a saddle in a layer of another, made after this rule was chosen, the mean rise was 0.52 eV, and 0.80 eV by this rule, whose mean error was 0.50 eV (77% of the rises' mean size). 40% of those layers were of O, CO, Cl or F, and 75% on pure metals. A full layer can jam, since a step's products need their whole size in it, which can give a false lack of growth. Growth can be very sensitive to those sizes: making one residue 7% smaller cut one cycle's a hundredfold, and giving fragments that differ only in H their own sizes, in place of one, moved some onsets by over 200 K, in several functionals alike. The model also assumes that H crowds only H, that bare metal atoms crowd only each other, that a co-reactant's own O, N, halogen, Si, B, Al or Zn species crowd only each other (but for O beside a halide or oxide precursor), and that all the rest crowd each other. In DFT's layers those groups do crowd each other. The assumption stands in for a real layer's defects and for reactions on top of it, so the groups' amounts can add up to more than a real face holds. One further run has a single group. Where a layer was calculated in two cells, and its lone fragment binds more strongly in the wider one than in the narrower, that gain is left out, as is any smaller repulsion."}, "checks_against_measurements": ["This model missed our pass mark against published processes (70% of each outcome right, and temperatures within 50 K, better than guessing their median and 75% in order). So did an earlier version, whose cases guided its changes. It ran at its own doses, on flat faces, and is fitted to no case, but wasn't built blind to any. Growth counted, self-limited or not, at any temperature that the paper tried, unless one foreign solid stayed favoured. The figures are rev-vdW-DF2's. Its new cases are too few for a pass. Of 6 processes that grew the metal, it grew it in 3, but all of those are just old cases with one more dose. In 6 that grew an oxide or a nitride, it grew no metal, but nothing else either. For 7 precursors, its temperatures of decomposition were a mean 219 K from the published ones (42% of the absolute temperature; +162 K with its sign), or 120 K (23%; +40 K) if their carbon can become graphite, against 85 K for guessing their median. Many of the published ones are only upper bounds, and one is disputed. On the old cases, which are no test of the changes, it grew the metal in 19 of the 24 that did (RPBE in 4, and rev-vdW-DF2 in 2 if every adsorbate crowds every other), and wrongly in 3 of the 11 that didn't. It was off by 78 K (16%; +58 K) in 18 lowest reported temperatures of growth, against 47 K for guessing, and by 267 K (50%; +255 K) in 8 of decomposition, or 126 K (24%; +37 K) with graphite, against 86 K. Temperatures outside 50 to 650 °C count as those ends, and without graphite 9 of the 15 precursors didn't decompose below 650 °C. Most of the processes that grew the metal burn the ligands of Ru, Rh or Ir, and none confirms the model's growth from a chloride, or of a silicide or an aluminide.", "The model also missed our pass mark on published processes for Co, Cu, Ni, Pt, W and four nitrides, with no silicide or aluminide among them. They were listed beforehand, but the model was then changed after runs on closely related cycles, and a few weren't calculated. In rev-vdW-DF2 it grew the metal in 13 of 15 that did (7 if every adsorbate crowds every other, and 4 in RPBE), though two of those were only a Cu precursor's own decomposition. The count stayed at 13 until more of nitrogen's steps were added, which made it 14, but that came after these results had been seen, so the gain is no test. It grew the metal in just 2 of 12 more that had been set aside as poorer tests. It grew a conducting nitride in 2 of 10 that did, and only from 450 °C. Of 28 that gave an oxide, another nitride or nothing, it wrongly grew the conductor in 11 (4 with that crowding), and nothing in 14. With O₂ or O₃ as the only co-reactant, all 12 processes of Co, Cu, Ni and W really gave oxides, but it gave the metal in 7. It was off by a mean 122 K (23% of the absolute temperature; +89 K with its sign) in 11 lowest reported temperatures of growth, most of all on the nitrides, against 79 K for guessing their median. In 11 temperatures of decomposition, many only bounds and none on Cu or Ni, it was off by 264 K (51%; +264 K), or 135 K (26%; +84 K) with graphite, against 66 K. Those figures count as 650 °C the 2 that didn't grow below that, and the 7 that didn't decompose (1 with graphite).", "Against the tabulated enthalpies of 26 whole reactions of 12 precursors (halides, carbonyls and RuO₄), for each molecule of precursor, the mean absolute error was 1.57 eV (47% of the mean size) in rev-vdW-DF2, 1.59 (47%) in r²SCAN+rVV10, 1.94 (57%) in optB88-vdW and 1.76 (52%) in RPBE. Every one was too far uphill in every method, so the methods' spread doesn't show this error. VASP repeated three of them in all but RPBE, and was a further 0.05 to 0.36 eV uphill (2% to 13% of the error). In rev-vdW-DF2, 93 differences between them of over 0.3 eV (5.1 on average) were 15% off, and 95% had the right sign. So rev-vdW-DF2 missed our pass mark (0.5 eV and 15%). For 3 that burn two precursors' ligands, the mean absolute error was 5.53 eV (8.9% of the mean size) in rev-vdW-DF2, 4.46 (7.1%) in r²SCAN+rVV10, 5.67 (9.1%) in optB88-vdW and 4.88 (7.8%) in RPBE. So rev-vdW-DF2 missed our pass mark (the same).", "Against 15 barriers of small molecules on Ru, Rh, Ir and NiAl, derived from measurements (three are those of functionals that match molecular beams, one of them RPBE), the mean absolute error was 0.41 eV (46% of the mean size) in rev-vdW-DF2, 0.50 (55%) in r²SCAN+rVV10, 0.35 (39%) in optB88-vdW and 0.16 (18%) in RPBE. On average rev-vdW-DF2 put the 7 from the gas 0.56 eV (77%) too low, the 5 splittings on the surface 0.29 eV (31%) too low and the 3 recombinations 0.28 eV (22%) too high. In rev-vdW-DF2, 29 differences between them of over 0.2 eV (0.87 on average) were 58% off, and 86% had the right sign. So rev-vdW-DF2 missed our pass mark (0.2 eV and 25%, with differences under 50% off and 85% right in sign). RPBE met it. Trends between faces are barely tested. No measured case had a halogen, a precursor or a large ligand, or was on Mo or a silicide.", "Against 9 binding energies of H, O and small molecules on Ru, Rh and Ir, derived from measurements, the mean absolute error was 0.33 eV (29% of the mean size) in rev-vdW-DF2, 0.49 (43%) in r²SCAN+rVV10, 0.33 (29%) in optB88-vdW and 0.29 (25%) in RPBE. In rev-vdW-DF2, all of them were too strong. RPBE's error is mostly that of NH₃ and two alkanes, which it binds too weakly or not at all. In rev-vdW-DF2, 7 differences between them of over 0.2 eV (0.61 on average) were 25% off, and 100% had the right sign. So rev-vdW-DF2 missed our pass mark (0.2 eV and 25%, with differences under 50% off and 85% right in sign). Trends between faces are barely tested. No measured case had a halogen, a precursor or a large ligand, or was on Mo or a compound."], "this_network": {"fragments": 87, "steps": {"with a saddle": 130, "with no saddle on their lowest proposed path": 2, "with an estimated top": 1, "left out for want of a value": 1}, "layers": 17, "left_out": ["CH3NH2* → CH3* + NH2*"]}, "how_steps_are_given": "Each functional's list is the reaction energy and the barrier (electronic, in eV), and log10 of the rate constant per second at 200, 300 and 400 °C. All are for the bare face, and count from reactants that lie apart, so crowding changes them. A rate is the constant times each reactant's coverage, and a landing's is for one site at its dose's pressure. The bonds and the prefactor are rev-vdW-DF2's, and the prefactor goes with the electronic barrier at 300 °C. The lists of fastest steps rank only scissions, chosen transfers and desorption, and not additions or most other reverse steps, which may be faster.", "cycle": {"simulation": "rev-vdW-DF2's at 400 °C", "outcome": "no growth of Co, with solid C favoured", "route": "A closed route for one unit of film, which doesn't run at any useful rate. It's pieced together from the commonest steps in any of that simulation's cycles, with a preference for taking up a co-reactant and for ordinary by-products.", "net": {"reaction": "Co(iPr-amd)2(g) + CH3CH(CH3)OH(g) → Co(s) + 2 HiPr-amd(g) + CH3C(CH3)O(g)", "electronic energy, and free energy at 200, 300 and 400 °C with each gas at 1 bar, in eV": {"rev-vdW-DF2": [-1.14, -2.23, -2.44, -2.65], "r²SCAN+rVV10": [-0.51, -1.6, -1.81, -2.02], "optB88-vdW": [-0.94, -2.02, -2.23, -2.45], "RPBE": [-1.35, -2.44, -2.65, -2.86]}, "agreement": "The functionals agree on the sign at 300 °C, where they differ by up to 0.84 eV, or 37% of its mean size.", "by_other_methods": {"about": "Enthalpy at 298 K, partly from measurement. The gases and the solid's free atoms are in each method, in Gaussians, with rev-vdW-DF2's vibrations. The atoms condense by their elements' measured enthalpies of sublimation (CRC Handbook, 2000), and a compound forms from its elements in rev-vdW-DF2. It has no spin–orbit coupling, whose lowering of a heavy atom would put deposition further downhill. No rate or simulation uses it. Against the tabulated enthalpies of 12 reductions of gaseous halides and oxides by H₂, the mean absolute error was 0.46 eV (20% of the mean size) in ωB97M-V, 0.55 (23%) in ωB97M(2) and 0.35 (15%) in CCSD(T). So ωB97M-V missed our pass mark (0.5 eV and 15%). On the 26 reactions by which the slabs' methods were checked, the mean absolute error was 0.72 eV (21% of the mean size) in ωB97M-V, 0.85 (25%) in ωB97M(2) and 0.32 (9.4%) in CCSD(T). On the 3 that burn ligands, the mean absolute error was 1.68 eV (2.7% of the mean size) in ωB97M-V, 1.68 (2.7%) in ωB97M(2) and 0.32 (2.1%) in CCSD(T) (on the 1 that gave a value). No scored case had Rh or Ir. The double hybrid ωB97M(2) can break down on Ni and Co complexes: it gives 4.0 eV for Ni(CO)4 → Ni + 4 CO, over twice CCSD(T)'s 1.9. No scored case had Co.", "enthalpy_at_25_°C_eV": {"ωB97M-V": -0.64, "ωB97M(2)": -0.34}}}, "doses": [{"dose": "Co(iPr-amd)2", "sum": "Co(iPr-amd)2(g) + 2 CHC* → Co(s) + 2 HiPr-amd(g) + 4 C*", "steps": [{"step": "Co(iPr-amd)2(g) → Co(iPr-amd)2*", "rev-vdW-DF2": [-3.02, 0.0, 3.6, 3.6, 3.6], "r²SCAN+rVV10": [-3.11, 0.0, 3.6, 3.6, 3.6], "optB88-vdW": [-3.23, 0.0, 3.6, 3.6, 3.6], "RPBE": [1.28, 1.28, -18.5, -16.0, -14.3]}, {"step": "CHC* → C2* + H*", "times": "2", "rev-vdW-DF2": [0.48, 1.22, 1.7, 3.8, 5.3], "r²SCAN+rVV10": [0.34, 1.28, 1.1, 3.3, 4.9], "optB88-vdW": [0.49, 1.25, 1.4, 3.5, 5.1], "RPBE": [0.53, 1.31, 0.8, 3.1, 4.7], "bonds_at_the_saddle": "C–H 1.69 Å", "log10_prefactor": 14.6}, {"step": "Co(iPr-amd)2* + H* → Co(iPr-amd)* + HiPr-amd*", "note": "Its top is the highest of several saddles.", "rev-vdW-DF2": [-0.19, 0.98, 4.2, 6.0, 7.2], "r²SCAN+rVV10": [0.05, 1.07, 3.2, 5.2, 6.5], "optB88-vdW": [-0.04, 0.98, 4.2, 6.0, 7.2], "RPBE": [-0.2, 0.74, 6.7, 8.0, 9.0], "bonds_at_the_saddle": "Co–N 3.71 Å, N–H 1.45 Å", "log10_prefactor": 14.6}, {"step": "Co(iPr-amd)* → Co* + iPr-amd*", "rev-vdW-DF2": [0.1, 0.55, 6.9, 7.9, 8.6], "r²SCAN+rVV10": [0.1, 0.55, 6.8, 7.8, 8.5], "optB88-vdW": [0.12, 0.57, 6.7, 7.7, 8.4], "RPBE": [0.16, 0.85, 3.7, 5.3, 6.4], "bonds_at_the_saddle": "Co–N 2.61 Å", "log10_prefactor": 12.7}, {"step": "iPr-amd* + H* → HiPr-amd*", "rev-vdW-DF2": [0.37, 1.13, 1.5, 3.5, 4.9], "r²SCAN+rVV10": [0.67, 1.19, 0.8, 3.0, 4.5], "optB88-vdW": [0.38, 1.16, 1.1, 3.2, 4.6], "RPBE": [0.56, 1.21, 0.5, 2.7, 4.3], "bonds_at_the_saddle": "N–H 1.38 Å", "log10_prefactor": 13.4}, {"step": "HiPr-amd* → HiPr-amd(g)", "times": "2", "rev-vdW-DF2": [1.5, 1.5, 5.0, 7.7, 9.6], "r²SCAN+rVV10": [1.58, 1.58, 4.1, 7.0, 9.0], "optB88-vdW": [1.56, 1.56, 4.3, 7.1, 9.1], "RPBE": [-1.0, 0.0, 13.0, 13.1, 13.1], "log10_prefactor": 20.8}, {"step": "C2* → 2 C*", "times": "2", "rev-vdW-DF2": [0.29, 1.45, -2.0, 0.7, 2.5], "r²SCAN+rVV10": [1.29, 2.15, -9.4, -5.5, -2.7], "optB88-vdW": [0.31, 1.49, -2.4, 0.3, 2.2], "RPBE": [0.58, 1.64, -4.0, -1.0, 1.1], "bonds_at_the_saddle": "C–C 1.90 Å", "log10_prefactor": 13.4}, {"step": "Co* → Co(s)", "reaction_energy_eV": {"rev-vdW-DF2": -1.03, "r²SCAN+rVV10": -0.95, "optB88-vdW": -0.98, "RPBE": -0.94}}]}, {"dose": "CH3CH(CH3)OH", "sum": "CH3CH(CH3)OH(g) + 4 C* → CH3C(CH3)O(g) + 2 CHC*", "steps": [{"step": "CH3CH(CH3)OH(g) → CH3CH(CH3)OH*", "rev-vdW-DF2": [-0.7, 0.0, 5.0, 5.0, 4.9], "r²SCAN+rVV10": [-0.85, 0.0, 5.0, 5.0, 4.9], "optB88-vdW": [-0.78, 0.0, 5.0, 5.0, 4.9], "RPBE": [0.08, 0.08, 0.0, 0.4, 0.7]}, {"step": "CH3CH(CH3)OH* → CH3CH(CH3)O* + H*", "rev-vdW-DF2": [-0.89, 0.73, 6.9, 8.0, 8.7], "r²SCAN+rVV10": [-1.15, 0.71, 7.1, 8.1, 8.9], "optB88-vdW": [-0.87, 0.78, 6.4, 7.6, 8.4], "RPBE": [-0.53, 0.96, 4.5, 6.0, 7.0], "bonds_at_the_saddle": "O–H 1.26 Å", "log10_prefactor": 14.4}, {"step": "CH3CH(CH3)O* → CH3C(CH3)O* + H*", "rev-vdW-DF2": [0.31, 0.87, 5.4, 6.7, 7.7], "r²SCAN+rVV10": [0.34, 0.99, 4.1, 5.6, 6.7], "optB88-vdW": [0.4, 0.98, 4.2, 5.8, 6.9], "RPBE": [0.58, 1.12, 2.7, 4.5, 5.8], "bonds_at_the_saddle": "C–H 1.57 Å", "log10_prefactor": 14.3}, {"step": "CH3C(CH3)O* → CH3C(CH3)O(g)", "rev-vdW-DF2": [0.92, 0.92, 9.0, 10.6, 11.7], "r²SCAN+rVV10": [1.22, 1.22, 5.8, 7.9, 9.4], "optB88-vdW": [0.93, 0.93, 8.8, 10.5, 11.6], "RPBE": [-0.34, 0.0, 13.0, 13.1, 13.1], "log10_prefactor": 18.7}, {"step": "C* + H* → CH*", "times": "2", "rev-vdW-DF2": [-0.28, 0.75, 5.6, 7.0, 8.0], "r²SCAN+rVV10": [-0.4, 0.82, 4.9, 6.4, 7.5], "optB88-vdW": [-0.33, 0.76, 5.5, 7.0, 8.0], "RPBE": [-0.44, 0.75, 5.6, 7.0, 8.0], "bonds_at_the_saddle": "C–H 1.66 Å", "log10_prefactor": 13.7}, {"step": "CH* + C* → CHC*", "times": "2", "rev-vdW-DF2": [-0.49, 0.87, 3.9, 5.5, 6.7], "r²SCAN+rVV10": [-1.23, 0.61, 6.6, 7.8, 8.6], "optB88-vdW": [-0.47, 0.9, 3.6, 5.3, 6.5], "RPBE": [-0.66, 0.82, 4.4, 6.0, 7.0], "bonds_at_the_saddle": "C–C 1.91 Å", "log10_prefactor": 13.1}]}]}, "competing_reactions": {"fastest_steps_of_each_reactant_and_ligand": {"Co(iPr-amd)2*": [{"step": "Co(iPr-amd)2* → Co(iPr-amd)* + iPr-amd*", "note": "Its top is the highest of several saddles.", "rev-vdW-DF2": [-0.56, 0.71, 5.1, 6.4, 7.3], "r²SCAN+rVV10": [-0.61, 0.5, 7.5, 8.3, 8.9], "optB88-vdW": [-0.42, 0.79, 4.3, 5.7, 6.7], "RPBE": [-0.76, 1.03, 1.7, 3.6, 4.9], "bonds_at_the_saddle": "Co–N 2.87 Å", "log10_prefactor": 12.7}, {"step": "Co(iPr-amd)2* + H* → Co(iPr-amd)* + HiPr-amd*", "values": "as above"}, {"step": "Co(iPr-amd)2* → Co(CH3CH(CH2)NC(CH3)NCH(CH3)CH3)(iPr-amd)* + H*", "rev-vdW-DF2": [-0.93, 0.87, 2.9, 4.3, 5.2], "r²SCAN+rVV10": [-0.93, 1.16, -0.2, 1.7, 3.1], "optB88-vdW": [-0.76, 1.03, 1.1, 2.8, 4.0], "RPBE": [-0.38, 1.54, -4.3, -1.6, 0.2], "bonds_at_the_saddle": "C–H 1.52 Å", "log10_prefactor": 11.9}, {"step": "Co(iPr-amd)2* → Co(iPr-amd)2(g)", "rev-vdW-DF2": [3.02, 3.02, -10.8, -5.1, -1.2], "r²SCAN+rVV10": [3.11, 3.11, -11.7, -5.9, -1.8], "optB88-vdW": [3.23, 3.23, -12.9, -6.9, -2.7], "RPBE": [-1.28, 0.0, 13.0, 13.1, 13.1], "log10_prefactor": 21.4}], "CH3CH(CH3)OH*": [{"step": "CH3CH(CH3)OH* → CH3CH(CH3)OH(g)", "rev-vdW-DF2": [0.7, 0.7, 9.6, 10.7, 11.5], "r²SCAN+rVV10": [0.85, 0.85, 8.1, 9.5, 10.4], "optB88-vdW": [0.78, 0.78, 8.8, 10.1, 10.9], "RPBE": [-0.08, 0.0, 13.0, 13.1, 13.1], "log10_prefactor": 16.9}, {"step": "CH3CH(CH3)OH* → CH3CH(CH3)O* + H*", "values": "as above"}, {"step": "CH3CH(CH3)OH* → CH3CH(CH2)OH* + H*", "rev-vdW-DF2": [0.11, 0.86, 4.4, 5.7, 6.7], "r²SCAN+rVV10": [0.01, 0.95, 3.4, 4.9, 6.0], "optB88-vdW": [0.23, 0.96, 3.3, 4.8, 5.9], "RPBE": [0.54, 1.17, 1.0, 3.0, 4.3], "bonds_at_the_saddle": "C–H 1.54 Å", "log10_prefactor": 13.2}], "iPr-amd*": [{"step": "iPr-amd* → CH3CH(CH2)NC(CH3)NCH(CH3)CH3* + H*", "rev-vdW-DF2": [-0.18, 0.77, 5.5, 6.6, 7.4], "r²SCAN+rVV10": [-0.29, 0.87, 4.4, 5.7, 6.7], "optB88-vdW": [0.01, 0.94, 3.7, 5.1, 6.2], "RPBE": [0.35, 1.31, -0.3, 1.9, 3.4], "bonds_at_the_saddle": "C–H 1.58 Å", "log10_prefactor": 13.4}]}, "the_precursor_alone": {"about": "One dose and purge of the precursor on the clean face at 400 °C, in rev-vdW-DF2's simulation.", "gases_given_off_less_taken_up_per_nm2": {"H2(g)": 14, "HCN(g)": 3.7, "Co(iPr-amd)2(g)": -0.97, "CH3CN(g)": 0.11, "HiPr-amd(g)": 0.014}, "left_on_each_nm2": {"C*": 11, "C2*": 0.18, "CN*": 0.071}, "one_of_its_routes": "Co(iPr-amd)2(g) → Co(s) + 4 HCN(g) + 15 H2(g) + 12 C*", "steps": [{"step": "Co(iPr-amd)2(g) → Co(iPr-amd)2*", "values": "as above"}, {"step": "Co(iPr-amd)2* → Co(iPr-amd)* + iPr-amd*", "values": "as above"}, {"step": "Co(iPr-amd)* → Co* + iPr-amd*", "values": "as above"}, {"step": "iPr-amd* → CH3CH(CH2)NC(CH3)NCH(CH3)CH3* + H*", "times": "2", "values": "as above"}, {"step": "CH3CH(CH2)NC(CH3)NCH(CH3)CH3* → CH3CH(CH)NC(CH3)NCH(CH3)CH3* + H*", "times": "2", "rev-vdW-DF2": [-0.08, 0.54, 8.9, 9.7, 10.3], "r²SCAN+rVV10": [0.06, 0.83, 5.8, 7.2, 8.1], "optB88-vdW": [-0.08, 0.58, 8.4, 9.3, 10.0], "RPBE": [-0.18, 0.65, 7.7, 8.7, 9.5], "bonds_at_the_saddle": "C–H 1.70 Å", "log10_prefactor": 14.5}, {"step": "CH3CH(CH)NC(CH3)NCH(CH3)CH3* → CH3CH(CH)NC(CH3)NCH(CH2)CH3* + H*", "times": "2", "rev-vdW-DF2": [-0.06, 0.74, 6.5, 7.6, 8.4], "r²SCAN+rVV10": [-0.07, 0.92, 4.6, 6.0, 7.0], "optB88-vdW": [0.13, 0.82, 5.6, 6.9, 7.8], "RPBE": [0.39, 0.95, 4.2, 5.7, 6.8], "bonds_at_the_saddle": "C–H 1.57 Å", "log10_prefactor": 14.1}, {"step": "CH3CH(CH)NC(CH3)NCH(CH2)CH3* → CH3CH(CH)NC(CH3)NCH(CH)CH3* + H*", "times": "2", "rev-vdW-DF2": [-0.2, 0.56, 8.6, 9.4, 10.0], "r²SCAN+rVV10": [-0.4, 0.76, 6.4, 7.6, 8.5], "optB88-vdW": [-0.17, 0.52, 8.9, 9.7, 10.3], "RPBE": [-0.14, 0.48, 9.4, 10.1, 10.6], "bonds_at_the_saddle": "C–H 1.68 Å", "log10_prefactor": 14.3}, {"step": "CH3CH(CH)NC(CH3)NCH(CH)CH3* → CH3CH(C)NC(CH3)NCH(CH)CH3* + H*", "times": "2", "rev-vdW-DF2": [-0.09, 0.48, 9.0, 9.8, 10.3], "r²SCAN+rVV10": [0.47, 0.93, 4.2, 5.8, 6.9], "optB88-vdW": [-0.09, 0.5, 8.8, 9.6, 10.2], "RPBE": [-0.13, 0.51, 8.7, 9.5, 10.1], "bonds_at_the_saddle": "C–H 1.59 Å", "log10_prefactor": 14.0}, {"step": "CH3CH(C)NC(CH3)NCH(CH)CH3* → CH3CH(CH)NC(CH3)N* + CH3CHC*", "times": "2", "rev-vdW-DF2": [-0.54, 0.58, 7.8, 8.8, 9.5], "r²SCAN+rVV10": [-0.9, 0.26, 11.3, 11.6, 11.9], "optB88-vdW": [-0.5, 0.62, 7.4, 8.4, 9.2], "RPBE": [-0.53, 0.82, 5.2, 6.7, 7.7], "bonds_at_the_saddle": "C–N 2.01 Å", "log10_prefactor": 13.9}, {"step": "CH3CH(CH)NC(CH3)N* → CH3CH(C)NC(CH3)N* + H*", "times": "2", "rev-vdW-DF2": [-0.21, 0.53, 8.7, 9.5, 10.1], "r²SCAN+rVV10": [0.38, 0.8, 5.9, 7.2, 8.1], "optB88-vdW": [-0.24, 0.57, 8.3, 9.2, 9.8], "RPBE": [-0.41, 0.62, 7.7, 8.7, 9.4], "bonds_at_the_saddle": "C–H 1.69 Å", "log10_prefactor": 14.2}, {"step": "CH3CH(C)NC(CH3)N* → CH3C(N)N* + CH3CHC*", "times": "2", "rev-vdW-DF2": [-0.18, 0.75, 6.0, 7.3, 8.2], "r²SCAN+rVV10": [-0.38, 0.47, 8.9, 9.7, 10.2], "optB88-vdW": [-0.1, 0.81, 5.3, 6.7, 7.7], "RPBE": [0.06, 1.08, 2.4, 4.3, 5.7], "bonds_at_the_saddle": "C–N 2.04 Å", "log10_prefactor": 13.8}, {"step": "CH3C(N)N* → CH3CN* + N*", "times": "2", "rev-vdW-DF2": [-0.34, 0.81, 5.2, 6.7, 7.7], "r²SCAN+rVV10": [-0.01, 1.06, 2.5, 4.4, 5.8], "optB88-vdW": [-0.33, 0.78, 5.4, 6.8, 7.8], "RPBE": [-0.22, 0.84, 4.9, 6.4, 7.5], "bonds_at_the_saddle": "C–N 1.96 Å", "log10_prefactor": 13.7}, {"step": "CH3CHC* → CH2CHC* + H*", "times": "4", "rev-vdW-DF2": [-0.06, 0.84, 5.1, 6.4, 7.4], "r²SCAN+rVV10": [-0.16, 0.99, 3.6, 5.1, 6.3], "optB88-vdW": [0.1, 0.95, 4.1, 5.5, 6.6], "RPBE": [0.33, 1.13, 2.0, 3.9, 5.2], "bonds_at_the_saddle": "C–H 1.57 Å", "log10_prefactor": 13.9}, {"step": "CH2CHC* → CHCHC* + H*", "times": "4", "rev-vdW-DF2": [-0.05, 0.45, 9.6, 10.2, 10.7], "r²SCAN+rVV10": [0.1, 0.67, 7.3, 8.3, 9.1], "optB88-vdW": [-0.01, 0.5, 9.0, 9.8, 10.3], "RPBE": [0.05, 0.56, 8.4, 9.3, 9.9], "bonds_at_the_saddle": "C–H 1.66 Å", "log10_prefactor": 14.2}, {"step": "CH3CN* → CH2CN* + H*", "times": "2", "rev-vdW-DF2": [0.39, 0.87, 5.1, 6.4, 7.4], "r²SCAN+rVV10": [0.44, 1.07, 2.9, 4.7, 5.9], "optB88-vdW": [0.45, 0.96, 4.0, 5.6, 6.7], "RPBE": [0.56, 1.07, 2.9, 4.6, 5.9], "bonds_at_the_saddle": "C–H 1.60 Å", "log10_prefactor": 14.0}, {"step": "CH2CN* → CHCN* + H*", "times": "2", "rev-vdW-DF2": [0.15, 0.84, 5.3, 6.6, 7.6], "r²SCAN+rVV10": [0.02, 0.94, 4.2, 5.8, 6.8], "optB88-vdW": [0.22, 0.9, 4.6, 6.1, 7.1], "RPBE": [0.3, 0.96, 4.0, 5.6, 6.7], "bonds_at_the_saddle": "C–H 1.59 Å", "log10_prefactor": 14.0}, {"step": "CHCHC* → CHC* + CH*", "times": "4", "rev-vdW-DF2": [-0.07, 0.83, 4.9, 6.4, 7.4], "r²SCAN+rVV10": [-0.01, 0.93, 3.8, 5.5, 6.6], "optB88-vdW": [-0.05, 0.88, 4.4, 5.9, 7.1], "RPBE": [-0.01, 0.91, 4.1, 5.7, 6.8], "bonds_at_the_saddle": "C–C 2.00 Å", "log10_prefactor": 13.7}, {"step": "CHCN* → CN* + CH*", "times": "2", "rev-vdW-DF2": [-0.37, 0.61, 6.1, 7.2, 8.0], "r²SCAN+rVV10": [-0.04, 0.8, 4.1, 5.6, 6.6], "optB88-vdW": [-0.41, 0.58, 6.4, 7.5, 8.2], "RPBE": [-0.31, 0.67, 5.5, 6.7, 7.6], "bonds_at_the_saddle": "C–C 2.24 Å", "log10_prefactor": 12.6}, {"step": "CHC* → CH* + C*", "times": "4", "rev-vdW-DF2": [0.49, 1.36, -1.0, 1.4, 3.2], "r²SCAN+rVV10": [1.23, 1.84, -6.2, -2.9, -0.5], "optB88-vdW": [0.47, 1.36, -1.1, 1.3, 3.1], "RPBE": [0.66, 1.48, -2.4, 0.3, 2.2], "bonds_at_the_saddle": "C–C 1.91 Å", "log10_prefactor": 13.3}, {"step": "CH* → C* + H*", "times": "8", "rev-vdW-DF2": [0.28, 1.03, 3.3, 5.1, 6.3], "r²SCAN+rVV10": [0.4, 1.22, 1.3, 3.4, 4.9], "optB88-vdW": [0.33, 1.09, 2.7, 4.5, 5.9], "RPBE": [0.44, 1.2, 1.6, 3.6, 5.1], "bonds_at_the_saddle": "C–H 1.66 Å", "log10_prefactor": 14.2}, {"step": "CN* + H* → HCN*", "times": "2", "rev-vdW-DF2": [-0.03, 0.89, 4.2, 5.9, 7.0], "r²SCAN+rVV10": [0.04, 1.07, 2.4, 4.3, 5.7], "optB88-vdW": [-0.03, 0.91, 4.0, 5.7, 6.9], "RPBE": [-0.04, 0.91, 4.0, 5.7, 6.9], "bonds_at_the_saddle": "C–H 1.60 Å", "log10_prefactor": 13.7}, {"step": "CH* + N* → HCN*", "times": "2", "rev-vdW-DF2": [0.03, 1.24, -0.1, 2.2, 3.9], "r²SCAN+rVV10": [-0.79, 0.91, 3.4, 5.1, 6.3], "optB88-vdW": [0.06, 1.26, -0.3, 2.0, 3.7], "RPBE": [-0.16, 1.16, 0.8, 3.0, 4.5], "bonds_at_the_saddle": "C–N 1.89 Å", "log10_prefactor": 13.1}, {"step": "HCN* → HCN(g)", "times": "4", "rev-vdW-DF2": [1.91, 1.91, -3.1, 0.4, 2.8], "r²SCAN+rVV10": [2.08, 2.08, -4.9, -1.1, 1.5], "optB88-vdW": [1.76, 1.76, -1.4, 1.7, 3.9], "RPBE": [1.01, 1.01, 6.5, 8.3, 9.5], "log10_prefactor": 17.2}, {"step": "2 H* → H2*, with no saddle by assumption", "times": "15", "note": "Many starts of H2* fell apart as they relaxed on the learned potential PET-MAD, so the simulation lets it split and rejoin with no saddle, beside any path that has one. DFT didn't test that.", "reaction_energy_eV": {"rev-vdW-DF2": 0.81, "r²SCAN+rVV10": 0.94, "optB88-vdW": 0.78, "RPBE": 0.78}}, {"step": "H2* → H2(g)", "times": "15", "rev-vdW-DF2": [0.29, 0.29, 11.6, 12.0, 12.3], "r²SCAN+rVV10": [0.34, 0.34, 11.0, 11.6, 11.9], "optB88-vdW": [0.22, 0.22, 12.4, 12.7, 12.9], "RPBE": [0.02, 0.02, 13.0, 13.1, 13.1], "log10_prefactor": 14.6}, {"step": "Co* → Co(s)", "values": "as above"}]}, "by_thermodynamics": {"about": "Each reactant's most favourable overall reaction by itself or with the film, whatever its rate, among the calculated solids and this network's gases, by rev-vdW-DF2's free energy at 300 °C.", "Co(iPr-amd)2": {"reaction": "Co(iPr-amd)2(g) → Co(s) + 15/2 C(s) + 2 N2(g) + 17/2 CH4(g)", "electronic energy, and free energy at 200, 300 and 400 °C with each gas at 1 bar, in eV": {"rev-vdW-DF2": [-4.5, -11.55, -12.83, -14.09], "r²SCAN+rVV10": [-3.9, -10.94, -12.23, -13.49], "optB88-vdW": [-4.57, -11.61, -12.9, -14.16], "RPBE": [-5.61, -12.66, -13.94, -15.2]}, "agreement": "The functionals agree on the sign at 300 °C, where they differ by up to 1.71 eV, or 13% of its mean size."}, "CH3CH(CH3)OH": {"reaction": "CH3CH(CH3)OH(g) → 1/2 C(s) + 1/2 CO2(g) + 2 CH4(g)", "electronic energy, and free energy at 200, 300 and 400 °C with each gas at 1 bar, in eV": {"rev-vdW-DF2": [-0.65, -1.7, -1.89, -2.07], "r²SCAN+rVV10": [-0.63, -1.68, -1.87, -2.05], "optB88-vdW": [-0.7, -1.75, -1.94, -2.12], "RPBE": [-0.94, -1.99, -2.18, -2.36]}, "agreement": "The functionals agree on the sign at 300 °C, where they differ by up to 0.31 eV, or 16% of its mean size."}}, "decomposition_in_the_gas": {"method": "Single points in Gaussian bases in our DFT code, on PBE0-D3(BJ) structures, for the single steps that a search with the learned potential OrbMol-v2 found likeliest. Saddles have transition-state theory's rates, and bonds that break without one a ceiling, from rejoining at every collision. The rates are for 10 Pa of the vapour in 100 Pa of N2, and are forward ones alone, so less is lost where the products rejoin. Surfaces, chains and routes of several steps aren't counted, and can be far faster. Against 5 measured rates of silanes' and aluminium alkyls' eliminations at high pressure, the rates were off by a mean factor of 18.1 in ωB97M-V, 19.8 in PBE0-D3(BJ) and 86.0 in r²SCAN-D4. As free-energy barriers, in ωB97M-V, 8 differences between them of over 0.2 eV (0.68 on average) were 29% off, and 100% had the right sign. So ωB97M-V missed our pass mark (tenfold, with differences under 50% off and 85% right in sign). No transition metal's rate was checked, nor the slowing at low pressure. These rates aren't in the simulation.", "Co(iPr-amd)2": {"fastest_at_400_°C": "Co(iPr-amd)2 → CoH(iPr-amd) + CH3CH(CH3)NC(CH3)NC(CH3)CH3", "log10 of the calculated channels' forward rate per second at 200, 300 and 400 °C": {"ωB97M-V": [-5.5, -2.3, 0.0], "PBE0-D3(BJ)": [-6.2, -1.9, 0.3], "r²SCAN-D4": [-5.7, -0.9, 1.3], "ωB97M(2)": [-6.5, -2.5, -0.1]}}, "CH3CH(CH3)OH": {"fastest_at_400_°C": "CH3CH(CH3)OH → CH3CHCH2 + H2O", "log10 of the calculated channels' forward rate per second at 200, 300 and 400 °C": {"ωB97M-V": [-16.1, -10.9, -7.3], "PBE0-D3(BJ)": [-15.7, -10.5, -6.9], "r²SCAN-D4": [-14.0, -9.2, -5.6], "ωB97M(2)": [-16.6, -11.3, -7.6], "CCSD(T)": [-16.9, -11.6, -7.8]}}}}, "simulated_growth": {"about": "Simulated every 25 °C. Growth is the metal's atoms a nm² in the last cycle, and counts from 0.15. It's unlimited, as in chemical vapour deposition, if it's over 30 or if a dose of the precursor by itself still deposits over a quarter as much after 200 to 1,900 s of it, on the shared steps, which lack any traps or routes that this cycle's add. That deposit may then still be changing, by tenfold or more. What one reactant deposits otherwise is named at about that share, and etching is a net loss of the metal. Such rates assume an endless supply of gas. Self-limited growth needn't be saturated, since the cycle may clear the residues that stop a reactant by itself. A window is where growth is self-limited, the metal's share of the deposit is within 9 at.% of the film's, the precursor doesn't go on depositing with its residues, and no foreign solid is named. One is named only if it's favoured at the end of every dose (in unlimited growth, of the precursor's), among the elements and the incomplete set of compounds, nearly all binary, that were calculated. The face also has to hold over one atom a nm² of each of its foreign elements, even if only in whole ligands, so a solid may be favoured within a window too. Of several, the one that gains most for each of its atoms is named, though another may be more stable. All four functionals put every checked deposition from a halide, a carbonyl or RuO4 too far uphill, by about half of its enthalpy's mean size, so a lack of growth, or etching, may be false even where they agree.", "doubt": "With no Hubbard U, rev-vdW-DF2 forms CoO from its elements with a static energy of -1.58 eV, 32% less in size than r²SCAN+rVV10's -2.33, so it may miss an oxide. As the precursor lands, a ligand already lets go of much of its hold on the metal, so its binding includes that, and its first barriers aren't those of the whole molecule. Whether a search finds such a form is partly chance, and can make similar precursors' binding differ by over 2 eV. The precursor's carbon has no sink in the model's main runs, so any that stays shuts the face, and limits the growth by assumption. A lack of deposition by the precursor alone, or a window's upper end, is therefore no sign that it's stable. In the other limit, if its carbon can also become graphite with no barrier, which may be too easy, the precursor alone first goes on depositing at 375 °C in rev-vdW-DF2. Only bare C atoms and chains become graphite, so any other fragments can jam the face, and delay that by over 100 K. Each functional takes free Co(iPr-amd)2 at its own lowest spin, with 1 unpaired electron in rev-vdW-DF2, but 3 in r²SCAN+rVV10 and 3 in RPBE. On the face they all began from rev-vdW-DF2's spin, so one that favours another may bind it too weakly, by up to several tenths of an eV. Near or below the simulated amounts of C*, DFT's layers rebuild the face or react, so their saturation is unsure, and a real face may go on reacting.", "rev-vdW-DF2": {"outcomes": {"50 to 650 °C": "no growth of Co, with solid C favoured"}, "°C": [100, 150, 200, 250, 300, 350, 400], "Co in a cycle": [0, 0, 0, 0, 0, 0, 0], "Co from the precursor alone, with no sink for its carbon": [0, 0, 0, 0, 0, 0, 0], "Co from the precursor alone, if its residues can form solids, and its carbon graphite, with no barrier": [0.0096, 0, 0, 0, 0.016, 0.1, 0.6], "C left in broken ligands by its first dose": [10, 9.6, 8.4, 8.7, 10, 12], "at_400_°C_where_the_cycles_give_no_growth": {"left_on_each_nm2": {"C*": 12, "C2*": 0.12}, "most_limiting_step": "The face is still slowly filling with C, of which the doses remove less than they bring."}}, "r²SCAN+rVV10": {"outcomes": {"50 to 650 °C": "no growth of Co, with solid C favoured"}, "°C": [100, 150, 200, 250, 300, 350, 400], "Co in a cycle": [0, 0, 0, 0, 0, 0, 0], "Co from the precursor alone, with no sink for its carbon": [0, 0, 0, 0, 0, 0, 0], "Co from the precursor alone, if its residues can form solids, and its carbon graphite, with no barrier": [0, 0.03, 0.31, 2.1, 6.9, 28, 120], "C left in broken ligands by its first dose": [10, 8.7, 6.2, 7.0, 8.8, 9.4, 9.5], "at_400_°C_where_the_cycles_give_no_growth": {"left_on_each_nm2": {"C2*": 4.5, "C*": 0.47}, "most_limiting_step": "C2H2* → C2H2(g), in the dose and purge of CH3CH(CH3)OH. Its barrier on the bare face is 3.12 eV. Made ten times faster both ways, it raises the growth a few cycles later from 7.7e-05 to 0.00065, the most of 32 tried that pile up no residue. Over the last 20 of 200 more cycles the mean growth is 0.00069 with that haste, and 7.7e-05 without."}}, "optB88-vdW": {"outcomes": {"50 to 650 °C": "no growth of Co, with solid C favoured"}, "°C": [100, 150, 200, 250, 300, 350, 400], "Co in a cycle": [0, 0, 0, 0, 0, 0, 0], "Co from the precursor alone, with no sink for its carbon": [0, 0, 0, 0, 0, 0, 0], "Co from the precursor alone, if its residues can form solids, and its carbon graphite, with no barrier": [0.018, 0.026, 0.0083, 0, 0.018, 0.12, 0.72], "C left in broken ligands by its first dose": [10, 9.6, 9.4, 9.1, 8.8, 10, 12], "at_400_°C_where_the_cycles_give_no_growth": {"left_on_each_nm2": {"C*": 12, "C2*": 0.28}, "most_limiting_step": "The face is still slowly filling with C, of which the doses remove less than they bring."}}, "RPBE": {"outcomes": {"50 to 650 °C": "no growth of Co"}, "°C": [100, 150, 200, 250, 300, 350, 400], "Co in a cycle": [0, 0, 0, 0, 0, 0, 0], "Co from the precursor alone, with no sink for its carbon": [0, 0, 0, 0, 0, 0, 0], "Co from the precursor alone, if its residues can form solids, and its carbon graphite, with no barrier": [0, 0, 0, 0, 0, 0, 0], "C left in broken ligands by its first dose": [0, 0, 0, 0, 0, 0, 0], "at_400_°C_where_the_cycles_give_no_growth": {"left_on_each_nm2": {}}}, "rev-vdW-DF2, if every adsorbate crowds every other": {"50 to 650 °C": "no growth of Co, with solid C favoured"}}, "one_simulated_cycle": {"about": "Cycle 100 of rev-vdW-DF2's simulation at 400 °C, on each nm². Only the largest amounts are given.", "doses": [{"dose": "Co(iPr-amd)2", "gases_given_off_less_taken_up": {}, "left_after_its_purge": {"C*": 12, "C2*": 0.12}}, {"dose": "CH3CH(CH3)OH", "gases_given_off_less_taken_up": {"H2(g)": 1.4, "CH3CH(CH3)OH(g)": -1.4, "CH3C(CH3)O(g)": 1.4, "CH3C(CH2)OH(g)": 0.019}, "left_after_its_purge": {"C*": 12, "C2*": 0.12}}], "atoms_still_piling_up_in_each_cycle": {"C": 0.0073}}, "simulated_window_up_to_400_°C": {"rev-vdW-DF2": "none", "r²SCAN+rVV10": "none", "optB88-vdW": "none", "RPBE": "none", "agreement": "No functional has one.", "rev-vdW-DF2, if every adsorbate crowds every other": "none", "rev-vdW-DF2, if the steps whose tops weren't found have no barrier": "none"}}